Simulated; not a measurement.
{"formula": "AgAl2Se4", "space_group": "I-4", "property": "band gap", "method": {"name": "HSE06, without phonons or spin–orbit coupling", "program": "dft", "known_error": "In our tests HSE06 and r²SCAN disagreed on which magnets are half-metals, as on Co₂MnSi and Co₂FeSi, and we have no test of one spin's gap against measurement."}, "notes": ["HSE06 exaggerates a metal's splitting of the spins, and can make a half-metal of one that really has no such gap, or no moments.", "The calculation keeps the crystal's symmetry, so it could miss a gap that needs orbitals or charges to order, or atoms to pair."], "caution": "The crystal's structure or ground state is in some doubt; see the notes after the results.", "structure": {"cell": {"a": 5.895, "c": 10.08}, "sites": [["Ag", "2a", 0, 0, 0], ["Al", "2b", 0, 0, 0.5], ["Al", "2c", 0, 0.5, 0.25], ["Se", "8g", 0.2365, 0.2316, 0.3642]], "relaxed_in": "r²SCAN+rVV10", "starting_structure": "a calculated one from the Alexandria database"}, "values": {"band_gap_eV": 0.0, "gap_of_one_spin_eV": 3.49, "sizes_of_the_largest_moments_within_atomic_spheres_μB": {"Ag": 0.15, "Se": 0.12}}, "ground_state": {"method": "r²SCAN+rVV10", "program": "dft", "energy_above_hull_meV_per_atom": 96, "band_gap_eV": 0.0, "magnetic_order": "ferromagnetic", "kind_of_order_is_decided_in_this_method": false}, "notes_on_the_results": {"notes": ["It is a half-metal in HSE06: the majority spin has a gap of 3.49 eV, with the Fermi level about 0.2 eV above the gap's lower edge.", "In r²SCAN+rVV10 it isn't a half-metal.", "The remaining notes are on the crystal's structure and ground state.", "The magnetic order is undecided, since a rougher run with opposed spins, which are slight within the atomic spheres, ended near or below parallel spins and wasn't followed up. DFT often gives a metal weak moments that the real one lacks, so this one's may not be real."]}, "run_times": {"this_property": ["HSE06 single point with band energies (7 atoms, 5×5×5 k-mesh, bands at 10 k-points, spin-polarised): 67 s on 16 vCPUs (AMD EPYC).", "PBEsol+U single point (7 atoms, 16 k-points, spin-polarised): 6 s on 4 vCPUs (AMD EPYC).", "HSE06 single point (7 atoms, 5×5×5 k-mesh, spin-polarised): 33 s on 16 vCPUs (AMD EPYC).", "Together these used 27 vCPU-minutes."]}}